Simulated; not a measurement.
{"formula": "TiNbAlN", "space_group": "P-6m2", "property": "relaxed structure and formation energy", "method": {"name": "r²SCAN", "program": "dft", "known_error": "On compounds other than oxides and halides in our tests, it missed measured formation enthalpies by 0.06 eV per atom and volumes by 1.6% on average. Its competing phases and elements may have used any of our builds. Put on one zero, their energies agreed within 0.13 meV per atom in nine of ten, but about one magnetic run in fifty ended in another state."}, "notes": ["A learned potential took the relaxation's first steps, and DFT finished it. No distortion of lower symmetry was looked for, except any that an order of spins or orbitals brings, so the crystal may be unstable against one.", "The hull is built from a list of measured and predicted phases of these elements, in the same method. Most of those were relaxed by a learned potential and then loosely by DFT, which in a few left the potential's cell as it was.", "In our tests the cohesive energies of 22 transition metals missed by 0.4 eV per atom on average, and a compound carries its elements' errors in proportion.", "The states at the Fermi level are averaged over about 0.1 eV.", "A label such as Al1 counts that element's sites, in the structure's order.", "The formation energy is relative to ω-Ti (lower in r²SCAN than its usual form), bcc Nb, fcc Al and N₂ molecules.", "Our list of phases has no other structure of this formula, so none was compared."], "structure": {"cell": {"a": 3.002, "c": 13.905}, "sites": [["Ti", "2g", 0, 0, 0.3399], ["Nb", "2h", "1/3", "2/3", 0.163], ["Al", "1a", 0, 0, 0], ["Al", "1d", "1/3", "2/3", 0.5], ["N", "2i", "2/3", "1/3", 0.2595]], "relaxed_in": "r²SCAN", "before_relaxation": {"source": "a calculated one from the Open Quantum Materials Database", "space_group": "P-6m2", "cell": {"a": 3.029, "c": 13.843}, "sites": [["Ti", "2g", 0, 0, 0.3401], ["Nb", "2h", "1/3", "2/3", 0.1631], ["Al", "1a", 0, 0, 0], ["Al", "1d", "1/3", "2/3", 0.5], ["N", "2i", "2/3", "1/3", 0.2592]]}}, "values": {"formation_energy_eV_per_atom": -1.068, "energy_above_hull_meV_per_atom": 105, "cohesive_energy_eV_per_atom": 5.94, "band_gap_eV": 0.0, "states_at_fermi_level_per_eV_per_atom": 0.42, "unenhanced_sommerfeld_coefficient_mJ_per_K2_per_mol_of_atoms": 0.99, "density_g_per_cm3": 5.56, "volume_Å3_per_atom": 13.57, "magnetic_order": "none", "dimensions_of_bonding": 3, "is_polar": false, "nearest_neighbours_Å": {"Ti–N": 2.06, "Nb–N": 2.19, "Ti–Al": 2.82, "Nb–Al": 2.85}, "neighbours": {"Ti": "3 N at 2.06 Å, 3 Al at 2.82 Å, 6 Ti at 3.00 Å and 3 Nb at 3.01 Å", "Nb": "3 N at 2.19 Å, 3 Al at 2.85 Å, 6 Nb at 3.00 Å and 3 Ti at 3.01 Å", "Al1": "6 Nb at 2.85 Å and 6 Al at 3.00 Å [anticuboctahedron]", "Al2": "6 Ti at 2.82 Å and 6 Al at 3.00 Å [anticuboctahedron]", "N": "3 Ti at 2.06 Å and 3 Nb at 2.19 Å [NTi₃Nb₃ octahedron, angles 86 to 93°]"}, "lowest_mixture_of_other_formulas": [{"formula": "Ti6N5", "space_group": "C2/m", "share_of_atoms": 0.458, "formation_energy_eV_per_atom": -1.854, "structure_is_from": "Alexandria"}, {"formula": "Nb3Al2N", "space_group": "P4_132", "share_of_atoms": 0.25, "formation_energy_eV_per_atom": -0.796, "structure_is_from": "the Materials Project"}, {"formula": "NbAl3", "space_group": "I4/mmm", "share_of_atoms": 0.167, "formation_energy_eV_per_atom": -0.481, "structure_is_from": "the Materials Project"}, {"formula": "Nb2Al", "space_group": "P4_2/mnm", "share_of_atoms": 0.125, "formation_energy_eV_per_atom": -0.349, "structure_is_from": "the Materials Project"}], "energy_above_that_mixture_meV_per_atom": 105}, "notes_on_the_results": {"notes": ["Through its 3 N, Ti shares edges with 3 Nb, and corners with 6 Ti (Ti–N–Ti 93°) and 3 Nb. Through its 3 N, Nb shares edges with 3 Ti, and corners with 3 Ti and 6 Nb (Nb–N–Nb 86°). That count leaves out Al.", "No lower state came from starting with parallel or opposed spins."]}, "run_times": {"relaxation_and_ground_state": ["The learned potential PET-MAD, first guess at the structure, which DFT may not use (8 atoms): 13 s on 4 vCPUs (AMD EPYC).", "r²SCAN single point, 9 runs: from 7 s (8 atoms, 432 k-points, light settings) to 51 s (16 atoms, 288 k-points, spin-polarised, light settings) on 4 vCPUs (Intel Xeon), summing to 2.6 min.", "r²SCAN single point, 2 runs (16 atoms, 288 k-points, spin-polarised, light settings): 20 to 34 s each on 16 vCPUs (Intel Xeon).", "r²SCAN relaxation (8 atoms, 432 k-points, 5 steps): 16 s on 4 vCPUs (Intel Xeon).", "r²SCAN relaxation (8 atoms, 1,024 k-points, 4 steps): 12 s on 16 vCPUs (Intel Xeon).", "r²SCAN single point with band energies (8 atoms, 507 k-points, bands at 174 k-points): 17 s on 4 vCPUs (Intel Xeon).", "Together these used 31 vCPU-minutes."]}}